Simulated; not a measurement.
{"formula": "CdS", "space_group": "F-43m", "property": "the elastic constants, and the bulk, shear and Young's moduli, in a hybrid", "method": {"name": "small strains in a hybrid, starting from the crystal as relaxed in r²SCANh", "program": "dft", "run_in": "r²SCANh", "as_run": ["The DFT code strained the relaxed crystal in r²SCANh. Its stresses are corrected for a coarse k-mesh by runs of r²SCAN."], "in_general": "The crystal is strained slightly along each independent direction, in the hybrid that relaxed it and its own magnetic order. Each cell's atoms are relaxed on a coarse k-mesh, and r²SCAN's change of stress on a fine one corrects for that, except in a magnetic or correlated insulator, or where a strain nearly closes r²SCAN's gap. The moduli are Hill's means at 0 K. The DFT code relaxes the crystal and each strained cell's atoms, and gives the stresses. Our own scripts combine them and fit the constants."}, "notes": ["The DFT code strained the relaxed crystal in r²SCANh. Its stresses are corrected for a coarse k-mesh by runs of r²SCAN."], "structure": {"cell": {"a": 5.87}, "sites": [["Cd", "4a", 0, 0, 0], ["S", "4c", 0.25, 0.25, 0.25]], "relaxed_in": "r²SCANh", "starting_structure": "a measured one from the Crystallography Open Database"}, "values": {"bulk_modulus_in_GPa": 62, "shear_modulus_in_GPa": 17, "Young's_modulus_in_GPa": 48}, "notes_on_the_results": {"notes": ["Elastic constants in GPa (atoms relaxed under strains of about 1%): C₁₁ = 74.6, C₁₂ = 55.5, C₄₄ = 26.2.", "A polycrystal, by Hill's mean: bulk modulus 61.9 GPa, shear modulus 17.5 GPa, Young's modulus 47.9 GPa, Poisson's ratio 0.37.", "Held at the hybrid's lattice and not its own, and with its atoms relaxed, r²SCAN gives a bulk modulus of 61.5 GPa and a shear modulus of 16.9 GPa."]}, "run_times": {"this_calculation": ["r²SCAN relaxation in a fixed cell for the elastic constants, 3 runs (2 atoms, 7×7×7 k-mesh): from 2 s (1 step) to 11 s (3 steps) on 4 vCPUs, summing to 22 s.", "r²SCANh relaxation in a fixed cell for the elastic constants, 2 runs (2 atoms, 5×5×5 k-mesh, 1 step): 9 to 11 s each on 16 vCPUs.", "r²SCAN single point for the elastic constants, 4 runs (2 atoms): from 2 s (5×5×5 k-mesh) to 3 s (7×7×7 k-mesh) on 4 vCPUs (Intel Xeon), summing to 9 s.", "Together these used 7.4 vCPU-minutes."]}}